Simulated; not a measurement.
{"formula": "C6H6CdN4O4", "space_group": "P-1", "property": "Seebeck coefficient against doping and temperature", "of": {"carriers": "holes"}, "method": {"name": "Boltzmann equation at a constant relaxation time, on HSE06's bands with spin–orbit coupling, as our own script fitted them to its levels and r²SCAN's", "program": "The DFT code and BoltzTraP2 26.3.1", "known_error": "In our only tests with gaps over 1 eV in r²SCAN, on three oxides and TiCoSb, whose gaps reach 2.2 eV, it fell short of all 14 measured coefficients, typically by a third. Our checks add no k-points between the lines that a note describes, so a value can occasionally be off by several times what they show, above all where many bands cross near an edge, as in a supercell."}, "notes": ["Each mass is that of one parabolic band with as many holes and the same conductivity or Seebeck coefficient.", "The values without an axis are for grains of all orientations side by side. In so low a symmetry the axes are the conductivity's principal ones, which are found anew at each doping and temperature.", "While one sign of carrier conducts, the coefficient depends on how the relaxation time changes with energy, and not on its length. The second set of values has scattering in proportion to the density of states, which in doped crystals missed measurements by more, nearly always falling short, and sometimes had the wrong sign.", "The highest power factor is sought among the dopings of 10¹⁷ to 10²¹ per cm³ that give the coefficient the carriers' own sign, and leave the Fermi level within 0.5 eV of the gap.", "Doping only moves the Fermi level in the static crystal's bands, which is crude at 10²¹ per cm³. Phonon drag and polarons are left out, and whether the crystal can be so doped or so heated isn't calculated.", "The remaining notes are on the crystal's structure and ground state.", "r²SCAN makes azides too stable beside N₂. So an azide can seem stable though the real one would release energy by giving off N₂.", "The gap in r²SCAN+rVV10 is typically 20 to 30% too narrow, by our tests."], "caution": "Some of these results are doubtful; see the notes after them.", "values": {"net_doping_per_cm3": [1e+18, 1e+19, 1e+20, 1e+21], "seebeck_coefficient_microvolt_per_K": {"300 K": [688, 489, 291, 94], "600 K": [729, 531, 332, 127], "900 K": [759, 561, 362, 162]}, "seebeck_coefficient_with_scattering_by_density_of_states_microvolt_per_K": {"300 K": [656, 458, 261, 81], "600 K": [722, 523, 325, 127], "900 K": [756, 558, 359, 160]}, "seebeck_coefficient_by_axis_microvolt_per_K": {"best conducting": {"300 K": [679, 481, 282, 81], "600 K": [717, 519, 320, 113], "900 K": [744, 546, 347, 144]}, "second": {"300 K": [694, 495, 298, 104], "600 K": [735, 536, 337, 132], "900 K": [764, 566, 367, 165]}, "third": {"300 K": [707, 509, 311, 114], "600 K": [754, 555, 356, 156], "900 K": [789, 591, 392, 196]}}, "conductivity_over_relaxation_time_1e18_per_ohm_m_s": {"300 K": [0.0044, 0.044, 0.43, 3.1], "600 K": [0.0025, 0.024, 0.24, 1.9], "900 K": [0.0017, 0.017, 0.16, 1.4]}, "conductivity_over_relaxation_time_by_axis_1e18_per_ohm_m_s": {"best conducting": {"300 K": [0.0073, 0.073, 0.71, 4.9], "600 K": [0.0038, 0.038, 0.37, 2.8], "900 K": [0.0024, 0.024, 0.23, 1.9]}, "second": {"300 K": [0.004, 0.039, 0.38, 2.9], "600 K": [0.0023, 0.023, 0.23, 1.9], "900 K": [0.0016, 0.016, 0.16, 1.3]}, "third": {"300 K": [0.0019, 0.019, 0.19, 1.5], "600 K": [0.0013, 0.013, 0.12, 1.1], "900 K": [0.00098, 0.0098, 0.097, 0.87]}}, "fermi_level_below_the_valence_band_top_eV": {"300 K": [-0.16, -0.1, -0.04, 0.04], "600 K": [-0.37, -0.25, -0.13, 0.0], "900 K": [-0.59, -0.41, -0.23, -0.04]}, "conductivity_mass_in_electron_masses": {"300 K": [6.4, 6.4, 6.6, 9.0], "600 K": [11, 12, 12, 15], "900 K": [17, 17, 17, 20]}, "seebeck_mass_in_electron_masses": {"300 K": [4.5, 4.5, 4.4, 3.3], "600 K": [3.1, 3.1, 3.0, 2.4], "900 K": [2.6, 2.6, 2.6, 2.3]}, "highest_power_factor_over_relaxation_time_1e10_W_per_m_K2_s": {"300 K": 4.6, "600 K": 3.9, "900 K": 3.8}, "doping_at_that_power_factor_per_cm3": {"300 K": 3e+20, "600 K": 4e+20, "900 K": 6e+20}, "seebeck_coefficient_at_that_power_factor_microvolt_per_K": {"300 K": 193, "600 K": 200, "900 K": 202}, "gap_of_these_bands_eV": 3.56}, "structure": {"cell": {"a": 6.56, "b": 7.798, "c": 9.325, "alpha": 98.6, "beta": 99.16, "gamma": 106.94}, "sites": [["Cd", "1a", 0, 0, 0], ["Cd", "1c", 0, 0.5, 0], ["C", "2i", 0.1487, 0.3312, 0.2794], ["C", "2i", 0.1889, 0.2664, 0.5365], ["C", "2i", 0.2077, 0.3937, 0.4453], ["C", "2i", 0.2285, 0.3232, 0.6881], ["C", "2i", 0.2759, 0.5789, 0.512], ["C", "2i", 0.3111, 0.6313, 0.664], ["O", "2i", 0.0484, 0.1626, 0.2309], ["O", "2i", 0.2007, 0.4517, 0.2039], ["O", "2i", 0.3108, 0.5549, 0.8939], ["O", "2i", 0.3598, 0.1327, 0.988], ["N", "2i", 0.1185, 0.7968, 0.1213], ["N", "2i", 0.2917, 0.8626, 0.2057], ["N", "2i", 0.2828, 0.5035, 0.7492], ["N", "2i", 0.4596, 0.9285, 0.2864], ["H", "2i", 0.145, 0.1221, 0.4886], ["H", "2i", 0.2174, 0.234, 0.7665], ["H", "2i", 0.2997, 0.6833, 0.4459], ["H", "2i", 0.3589, 0.7719, 0.7231], ["H", "2i", 0.4022, 0.0816, 0.9007], ["H", "2i", 0.4697, 0.2549, 0.0296]], "relaxed_in": "r²SCAN+rVV10", "starting_structure": "a measured one from the Crystallography Open Database"}, "ground_state": {"method": "r²SCAN+rVV10", "program": "dft", "energy_above_hull_meV_per_atom": 327, "magnetic_order": "none"}, "notes_on_the_results": {"notes": ["The holes are so heavy that they may hop rather than move in bands, which the calculation assumes.", "The bands are r²SCAN's, corrected by a fit to HSE06's own levels at 37 k-points. Near the edges the fit misses a point that is left out of it by about 4 meV, on average.", "The bands have a gap of 3.56 eV.", "Within 0.3 eV of their top, the valence bands have maxima at a point near k = (−0.27, 0.15, 0.42) (2 valleys). Here k is in the reciprocal axes of the conventional cell. Valleys with a barrier of under 15 meV between them count as one. Where two bands cross, the interpolation can make the crossing look like a valley.", "The sums count the calculated bands' states within 1.2 eV of the band edges, with BoltzTraP2's limit on the Fermi function's argument (fd._FD_XMAX) set to 60. For the second set, our script finds the mean squared velocity at each energy in bins of 0.005 meV, on up to eight randomly shifted k-meshes.", "BoltzTraP2 interpolated the bands from 708 k-points that symmetry leaves distinct, and misses further points near the edges by about 1 meV. The crystal's lattice planes lie up to 9.0 Å apart, so each k-point near a band edge was put on a line of 16 across the zone, at right angles to those planes. As a check, the sums were repeated with lines of half as many, and with a Fourier series that is smoother from one line to the next, each time with other random shifts. That changes the given tables of Seebeck coefficients and conductivities by 1% or less, with a coefficient's size taken as at least 86 μV/K and at most 500.", "The remaining notes are on the crystal's structure and ground state.", "The crystal's relaxation moved far from the starting structure."]}, "run_times": {"this_property": ["r²SCAN single point, 2 runs (42 atoms): 11 s (24 k-points) and 20 s (96 k-points) on 16 vCPUs (AMD EPYC).", "r²SCAN single point with band energies, 3 runs (42 atoms, 24 k-points): from 12 s (bands at 30 k-points) to 23 s (bands at 118 k-points) on 16 vCPUs (AMD EPYC), summing to 52 s.", "r²SCAN+SOC single point with band energies, 3 runs (42 atoms, 24 k-points): from 14 s (bands at 7 k-points) to 37 s (bands at 67 k-points) on 16 vCPUs (AMD EPYC), summing to 82 s.", "Gaussian-process model of a hybrid's correction to the bands, 3 runs: 1 s each on 4 vCPUs (Intel Xeon), summing to 3 s.", "HSE06+SOC single point with band energies, 4 runs (42 atoms, 12 k-points, light settings): from 73 s to 1.9 min (both of those: bands at 9 k-points) on 32 vCPUs, summing to 6.7 min.", "r²SCAN+SOC single point with band energies, 8 runs (42 atoms, 24 k-points): from 49 s to 5.3 min (both of those: bands at 80 k-points) on 16 vCPUs (Intel Xeon), summing to 21 min.", "BoltzTraP2, band interpolation and Boltzmann transport, 3 runs (42 atoms, 9 bands): from 7 s (356 irreducible k-points) to 9 s (708 irreducible k-points) on 4 vCPUs (AMD EPYC), summing to 25 s.", "BoltzTraP2, band interpolation and search for valleys (42 atoms, 9 bands, 77 irreducible k-points): 2 s on 4 vCPUs (AMD EPYC).", "Together these used 9.9 vCPU-hours."]}}